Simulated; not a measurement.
{"formula": "Mg4Ni", "space_group": "Ibam", "property": "optical response and colour of a metal", "method": {"name": "r²SCAN", "program": "dft", "known_error": "In our tests on 21 metals, its reflectance near 633 nm missed the measured one by 4 percentage points in the median, but by 19 to 28 in copper, TiN and AuAl₂, and in an earlier test by 38 in VN."}, "notes": ["The spectrum is that of independent particles, without local fields or spin–orbit coupling. The free electrons' damping isn't calculated, but taken as 0.1 eV. The transitions between bands are smeared by 0.1 eV, and their lifetimes, which would smooth peaks and dips, are left out.", "A reflectance is a flat surface's at normal incidence, and the colour is that of its mirror reflection in daylight. They and ε are means over polarisations. The film is free-standing and has that mean ε, and the sunlight is AM1.5G. The sphere is far smaller than the wavelength, and a value for a range is a mean over photon energy. The dip is the lowest clear local minimum from 390 to 750 nm, and its place is only rough.", "The lowest plasmon is taken as the first energy at which ε₁ rises through zero with an ε₂ under 2, or under 5 if that zero is sharp. The strongest peak of energy loss can lie far higher. Over 8 eV ε₁ often grazes zero, so the plasmon can be many eV wide, and another zero could have counted. Its energy hasn't been tested against measurement."], "structure": {"cell": {"a": 5.997, "b": 12.497, "c": 5.206}, "sites": [["Mg", "8j", 0.1491, 0.172, 0], ["Mg", "8j", 0.1711, 0.4191, 0], ["Ni", "4a", 0, 0, 0.25]], "relaxed_in": "r²SCAN", "starting_structure": "a calculated one from the Alexandria database"}, "values": {"unscreened_plasma_energy_of_free_electrons_eV": 5.17, "least_unscreened_plasma_energy_over_polarisations_eV": 4.37, "polarisation_of_plasmon_and_onset": "along a", "lowest_plasmon_eV": 10.75, "interband_onset_eV": null, "reflectance_percent": {"450 nm": 75, "550 nm": 71, "633 nm": 74, "650 nm": 74}, "permittivity_at_633_nm": {"ε1": -16, "ε2": 18}, "dip_in_reflectance": {"wavelength_nm": 560, "reflectance_percent": 71}, "interband_ε2": {"0.5 eV": 179, "0.75 eV": 54, "1 eV": 30, "1.25 eV": 28, "1.5 eV": 29, "2 eV": 18, "3 eV": 7.3, "5 eV": 1.6}, "plasmonic_quality_−ε1/ε2_at_633_nm": 0.86, "colour_CIELAB": {"L*": 88, "a*": 1, "b*": -2, "C*": 3}, "sunlight_absorbed_by_an_opaque_piece_percent": 23, "daylight_through_a_10_nm_film_percent": 21, "width_of_hyperbolic_range_eV": 0.0, "absorption_of_a_small_sphere_in_water_um2_per_um3": {"400 to 700 nm": 12, "700 to 1350 nm": 2.9}, "mean_interband_ε2_from_800_to_2500_nm": 49}, "ground_state": {"method": "r²SCAN", "program": "dft", "energy_above_hull_meV_per_atom": 21, "magnetic_order": "none"}, "notes_on_the_results": {"notes": ["The free electrons' plasma energy is 5.17 eV (6.1 along a, 4.9 along b and 4.4 along c). The plasmon is given for light polarised along a, where the crystal conducts best. With the transitions between bands, the lowest plasmon lies at 10.75 eV, where that polarisation's ε₁ rises through zero and ε₂, with the free electrons' part, is 0.41.", "For light polarised along a, the ε₂ of the transitions between bands is already over 1 at 0.3 eV, the lowest energy that is looked at, so no onset is given. A clear window, in which it stays under 1 just above the plasmon, is looked for only where the plasmon lies under 5 eV.", "At 633 nm, depending on the polarisation, it reflects 78% along a, 75% along b and 68% along c, a contrast of 10 points.", "The absorption of a small sphere of it in water has no strong, clear peak between 0.5 and 5 eV, but rises to 313 μm² per μm³ by 5 eV. The sphere's plasmon needs ε₁ near −3.5 and a small ε₂.", "From 1.10 eV to 1.38 eV, ε₁ is negative for one polarisation and positive for another. But to count as hyperbolic it has to be larger in size than ε₂ in both, and no such range is 0.05 eV wide. Within that stretch it comes nearest at 1.24 eV, where ε is −44 + 19i along a, −33 + 32i along b and 9.2 + 37i along c."]}, "run_times": {"this_property": ["r²SCAN single point with independent-particle optics (10 atoms, 320 k-points, 160-point k-mesh for the optics, 128 bands, k·p interpolation between the k-points): 90 s on 4 vCPUs (AMD EPYC)."]}}